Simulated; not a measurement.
{"formula": "La2Au4Ga3Al", "space_group": "P-4m2", "property": "vacancy", "of": {"defect": "La vacancy", "charge": 0}, "method": {"name": "r²SCAN supercell, relaxed in a fixed cell", "program": "dft", "known_error": "In 25 pure metals the vacancy's energy was 0.3 eV from the measured one on average and up to 1.1 eV off; no alloy or metallic compound was checked, and of magnetic compounds only two oxides, whose O vacancies were 0.3 and 0.9 eV too high."}, "notes": ["It is in a supercell of 50 atoms that repeats every 9.9 Å.", "Its cell was run without spin, so no moment was looked for.", "In the compound the chemical potential of La is at most its element's, and wherever it is lower, the vacancy costs less by as much.", "The values leave out spin–orbit coupling."], "values": {"formation_energy_with_its_atom_put_in_its_element_eV": 4.25, "the_same_with_no_atom_moved_eV": 4.33, "element_as": "double hcp La (space group P6_3/mmc)", "change_of_net_moment_muB": null}, "structure": {"cell": {"a": 4.445, "c": 10.531}, "sites": [["La", "2g", 0, 0.5, 0.2476], ["Au", "1a", 0, 0, 0], ["Au", "1b", 0.5, 0.5, 0], ["Au", "2g", 0, 0.5, 0.6274], ["Ga", "1c", 0.5, 0.5, 0.5], ["Ga", "2g", 0, 0.5, 0.8681], ["Al", "1d", 0, 0, 0.5]], "relaxed_in": "r²SCAN", "starting_structure": "a calculated one from the Alexandria database"}, "ground_state": {"method": "r²SCAN", "program": "dft", "energy_above_hull_meV_per_atom": 3, "magnetic_order": "none"}, "notes_on_the_results": {"notes": ["Relaxing moves the nearest atoms: 7 Ga by 0.03 Å inwards on average; 9 Au by between 0.04 Å inwards and 0.09 Å outwards; 2 Al by 0.08 Å inwards.", "A learned potential (PET-OMat) gave DFT its first guess, and found no other low minimum by pushing the atoms around this vacancy."]}, "run_times": {"this_property": ["The learned potential PET-OMat, relaxations of a supercell with a vacancy (49 atoms, 1 defect position): 27 s on 16 vCPUs (Intel Xeon).", "r²SCAN relaxation in a fixed cell, 2 runs (18 k-points, 4 steps): 42 s (49 atoms) and 1.9 min (50 atoms) on 16 vCPUs.", "r²SCAN single point, 3 runs: from 46 s (10 atoms, 720 k-points) to 4.2 min (49 atoms, 144 k-points) on 16 vCPUs, summing to 6.2 min.", "r²SCAN single point (10 atoms, 90 k-points): 29 s on 4 vCPUs (AMD EPYC).", "Together these used 2.5 vCPU-hours.", "Its runs, timed or not, include those on the perfect crystal, but not any shared ones behind its element's energy."]}}